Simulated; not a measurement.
{"formula": "NaP15", "space_group": "P-1", "property": "surface energy and band edges", "of": {"face": "(1 -1 1)", "termination": "3 P, with 3 P at 0.30 Å and 3 P at 0.96 Å beneath it as cut"}, "method": {"name": "r²SCAN+rVV10 on a slab, with HSE06 for the band edges that are marked so", "program": "dft", "known_error": "In our tests on ten faces, ionisation energies were on average 0.4 eV off in HSE06 and 0.8 in r²SCAN, and up to 1.1 and 1.7 too low (MgO), and seven faces' affinities 0.3 and 0.4 eV off on average, and up to 0.9 and 1.2; the surface energy is untested."}, "notes": ["The band edges are the crystal's own, and leave out the face's states in the gap.", "Layers, chains or molecules can stay where the learned potential left them, with forces under the limit, so the outer atoms' moves are unsure.", "The slab is bare and stoichiometric. A learned potential (PET-OMat) chose its cut and starting positions, from which r²SCAN+rVV10 relaxed it, with its middle held. A reconstruction may have been missed.", "The remaining notes are on the crystal's structure and ground state.", "The gap in r²SCAN+rVV10 is typically 20 to 30% too narrow, by our tests."], "structure": {"cell": {"a": 6.965, "b": 9.101, "c": 11.546, "alpha": 92.58, "beta": 100.03, "gamma": 106.96}, "sites": [["Na", "2i", 0.2109, 0.2113, 0.4985], ["P", "2i", 0.0122, 0.3392, 0.9037], ["P", "2i", 0.0221, 0.4446, 0.3361], ["P", "2i", 0.0193, 0.9013, 0.1614], ["P", "2i", 0.1073, 0.9133, 0.3515], ["P", "2i", 0.1054, 0.758, 0.7959], ["P", "2i", 0.2147, 0.5945, 0.2312], ["P", "2i", 0.2582, 0.4796, 0.6703], ["P", "2i", 0.2859, 0.8635, 0.6662], ["P", "2i", 0.3074, 0.9883, 0.0942], ["P", "2i", 0.3119, 0.4533, 0.8631], ["P", "2i", 0.3382, 0.6885, 0.9326], ["P", "2i", 0.3487, 0.8082, 0.3556], ["P", "2i", 0.3765, 0.2377, 0.1354], ["P", "2i", 0.4656, 0.0804, 0.7726], ["P", "2i", 0.4937, 0.7152, 0.6716]], "relaxed_in": "r²SCAN+rVV10", "starting_structure": "a calculated one from the Materials Project", "slab": {"atoms": 96, "thickness_A": 15.6, "surface_cell": {"a": 9.71, "b": 14.38, "gamma": 70.9}}}, "values": {"surface_energy_J_per_m2": 0.18, "ionisation_energy_eV": 5.59, "electron_affinity_eV": 4.06, "ionisation_energy_hse06_eV": 5.82, "electron_affinity_hse06_eV": 3.78, "gap_at_face_eV": 1.42, "filled_surface_states_above_valence_top_eV": 0.12, "tensile_surface_stress_averaged_over_directions_N_per_m": 0.1, "outer_atoms_move_out_from_slab_middle_A": {"P": 0.03}}, "ground_state": {"method": "r²SCAN+rVV10", "program": "dft", "energy_above_hull_meV_per_atom": 0, "magnetic_order": "none"}, "notes_on_the_results": {"notes": ["The cut breaks 3.0 Na–P (3.29 to 3.30 Å) bonds per nm², besides 1.5 Na–P (3.50 Å) contacts, for the two new faces together."]}, "run_times": {"this_property": ["The learned potential PET-OMat, first guess at the structure, which DFT may not use (32 atoms): 10 s on 4 vCPUs (AMD EPYC).", "The learned potential PET-OMat, screening and relaxations of candidate slabs, 4 runs: from 2.7 min (at most 128 atoms, 1 face) to 8.4 min (at most 128 atoms, 15 faces) on 16 vCPUs (AMD EPYC), summing to 17 min.", "r²SCAN+rVV10 relaxation in a fixed cell, 8 runs (cell with vacuum): from 23 s (32 atoms, 6 k-points, 6 steps) to 64 s (96 atoms, 4 k-points, 6 steps) on 16 vCPUs, summing to 5.5 min.", "r²SCAN+rVV10 single point, 15 runs: from 8 s (32 atoms, 3×3×3 k-mesh) to 68 s (96 atoms, 6 k-points, cell with vacuum) on 16 vCPUs, summing to 6.5 min.", "r²SCAN+rVV10 single point with band energies, 6 runs: from 4 s (32 atoms, 18 k-points, bands at 1 k-point) to 2.5 min (96 atoms, 6 k-points, bands at 14 k-points, cell with vacuum) on 16 vCPUs, summing to 7.6 min.", "HSE06 single point with band energies (32 atoms, 18 k-points, bands at 4 k-points): 46 s on 32 vCPUs (AMD EPYC).", "HSE06 single point, 4 runs (cell with vacuum): from 19 s (32 atoms, 4 k-points) to 2.0 min (64 atoms, 4 k-points) on 16 vCPUs, summing to 5.1 min.", "Together these used 12 vCPU-hours.", "These runs were for 4 cuts of its faces together."]}}